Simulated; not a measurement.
{"material": "Ni₃Ge on BAs(110)", "family": "metallic compounds on III–V and II–VI semiconductors", "design": {"semiconductor": "BAs", "face": "(110)", "contact": "Ni3Ge"}, "name": "Ni₃Ge on BAs(110)", "semiconductor": "BAs", "semiconductor_face": "(110)", "contact": "Ni3Ge", "contact_structure": "Cu₃Au type", "contact_space_group": "Pm-3m", "spin": "none, so any magnetic order is left out", "terminating_element": null, "segregated_element": null, "method": "Periodic cells of alternating semiconductor and contact, each with two interfaces and its own orientation of the contact, which takes the strain. The learned potential PET-MAD chose each cell's endings and arrangement. Our DFT code then relaxed all but the semiconductor's middle in r²SCAN (PAW, 480 eV). A barrier joins r²SCAN's Fermi level to the bulk's HSE06 band edges through the electrostatic potential in that middle, with spin–orbit coupling in the valence edge. It and the interface energy are means of the cell's two interfaces. The interface energy is against the bulk semiconductor and the strained contact, whose strain energy is the learned potential's, at the chemical potentials given, and against the pure element for any added atoms. A relaxation has settled once its forces are under 0.12 eV/Å and the next step promises under 0.03 eV, or once they are under 0.35 eV/Å and two steps have gained under 0.03 eV.", "check_against_measurements": {"summary": "This method failed its comparison with measurements on such contacts. Against 47 published barriers of cleanly laid contacts on III–V crystals, nearly all pure metals and two on an antimony-covered face, it was 0.30 eV off (root mean square), and 0.19 eV too low on average. The difference between two contacts on one crystal was 0.22 eV off, which is worse than the 0.17 eV of predicting none, though the difference between two semiconductors under one metal did beat that. These compounds, the ordered alloys and interface energies are unchecked. So these values are this method's, and aren't known to be a real contact's.", "properties": {}}, "notes": ["arsenic's chemical potential is against its layers as r²SCAN relaxed them, which lie much further apart than in grey arsenic", "every interface is clean and at 0 K; the search lets the outer 3 to 4 Å of each crystal mix, which for a reactive metal can take up most or all of the contact, as that may be only 11 Å thick", "the search is short and can miss the lowest arrangement, and the barriers have no image lowering or band bending", "the k-mesh is shifted to leave out the zone's centre, so states at a band's very edge aren't sampled; a negative barrier means that the Fermi level lies in the band, and its size is rough", "VASP supplied the band edges' small steps from the k-mesh to the true extrema, and the spin–orbit shift"], "caution": "Some of these results are doubtful; see the notes after them.", "electron_barrier_eV": 1.45, "hole_barrier_eV": 0.31, "hse06_band_gap_eV": 1.76, "interface_energy_J_per_m2": 1.0, "values_are": "means over the cells", "cells_without_a_result": 0, "barrier_standard_error_eV": 0.12, "barrier_standard_error_is": "from the difference between a cell's two interfaces", "chemical_potentials_against_the_elements_eV": {"B": -0.1, "As": -0.1, "Ni": -0.16, "Ge": -0.49}, "cells": [{"contact_face": "(110)", "contact_strains_percent": [-4.2, -4.2], "area_angstrom2": 32.4, "formula": "As26B22Ge10Ni33", "electron_barrier_eV": 1.47, "hole_barrier_eV": 0.29, "interface_energy_J_per_m2": 0.91, "rough_electron_barriers_at_the_semiconductors_upper_and_lower_faces_from_the_field_in_its_middle_eV": [1.4, 1.53], "k_mesh": [6, 6, 1], "largest_force_eV_per_angstrom": 0.056, "relaxation_settled": true, "thickest_mixed_layer_angstrom": 0.0, "contact_atoms": 43, "contact_atoms_over_3.6_angstrom_from_the_semiconductors": 28, "structure_from_the_learned_potential": {"lattice_angstrom": [[3.384, 4.786, 0.0], [-3.384, 4.786, 0.0], [-0.009, 0.062, 35.352]], "species": ["Ni", "Ni", "Ni", "Ni", "Ge", "Ge", "Ni", "Ni", "Ni", "Ni", "Ni", "Ni", "As", "As", "As", "As", "B", "B", "B", "B", "As", "As", "As", "As", "B", "B", "B", "As", "B", "As", "B", "As", "B", "As", "B", "As", "B", "As", "B", "As", "B", "As", "B", "As", "B", "As", "B", "As", "B", "As", "B", "As", "B", "As", "B", "B", "As", "As", "As", "As", "Ni", "Ni", "Ni", "Ni", "Ni", "Ge", "Ge", "Ni", "Ni", "Ni", "Ni", "Ge", "Ge", "Ni", "Ni", "Ni", "Ni", "Ni", "Ni", "Ge", "Ge", "Ni", "Ni", "Ni", "Ni", "Ni", "Ni", "Ge", "Ge", "Ni", "Ni"], "cartesian_positions_angstrom": [[0.003, 2.173, -15.557], [0.002, 6.96, -15.556], [0.002, 9.36, -15.524], [0.002, 4.574, -15.524], [-1.689, 3.435, -14.233], [1.695, 3.435, -14.232], [1.695, 5.729, -14.166], [-1.69, 5.729, -14.165], [0.003, 7.066, -13.064], [0.003, 2.28, -13.064], [0.002, 9.445, -12.361], [0.002, 4.658, -12.362], [-1.689, 6.076, -11.758], [1.695, 6.077, -11.758], [0.005, 8.402, -10.233], [0.005, 3.616, -10.232], [1.697, 2.426, -10.053], [-1.688, 2.426, -10.053], [0.004, 0.01, -8.489], [0.004, 4.797, -8.488], [-1.688, 5.982, -8.431], [1.697, 5.982, -8.431], [0.003, 8.379, -6.784], [0.003, 3.592, -6.785], [1.695, 2.393, -6.753], [-1.69, 2.394, -6.754], [-3.383, 4.787, -5.081], [-1.69, 5.984, -5.071], [0.002, 4.786, -5.082], [1.694, 5.985, -5.071], [-1.692, 7.18, -3.384], [0.0, 8.376, -3.384], [-1.692, 2.393, -3.384], [0.0, 3.59, -3.384], [-3.384, 4.786, -1.692], [-1.692, 5.983, -1.692], [0.0, 4.786, -1.692], [1.692, 5.983, -1.692], [1.692, 2.393, 0.0], [0.0, 8.376, 0.0], [-1.692, 2.393, 0.0], [0.0, 3.59, 0.0], [-3.384, 4.786, 1.692], [-1.692, 5.983, 1.692], [0.0, 4.786, 1.692], [1.692, 5.983, 1.692], [-1.692, 7.18, 3.384], [0.0, 8.376, 3.384], [-1.692, 2.393, 3.384], [0.0, 3.59, 3.384], [-3.386, 4.783, 5.105], [-1.692, 5.975, 5.054], [-0.002, 4.789, 5.09], [1.688, 5.976, 5.053], [-1.698, 2.418, 6.682], [1.69, 2.417, 6.683], [-0.003, 3.609, 6.829], [-0.004, 8.39, 6.858], [1.705, 6.02, 8.33], [-1.716, 6.018, 8.331], [-0.006, 4.688, 8.926], [-0.007, 9.426, 8.993], [-0.007, 2.314, 9.582], [-1.594, 5.835, 10.607], [1.582, 5.833, 10.608], [1.727, 3.459, 10.667], [-1.738, 3.46, 10.669], [-0.007, 9.418, 11.889], [-0.007, 4.613, 11.952], [-0.007, 7.025, 12.0], [-0.008, 2.216, 12.027], [-1.695, 5.834, 13.286], [1.682, 5.834, 13.286], [1.69, 3.453, 13.266], [-1.704, 3.453, 13.268], [-0.007, 4.642, 14.586], [-0.007, 7.041, 14.597], [-0.007, 9.433, 14.572], [-0.007, 2.256, 14.592], [-1.7, 3.445, 15.894], [1.687, 3.445, 15.894], [-1.7, 5.836, 15.892], [1.686, 5.836, 15.892], [-0.007, 2.248, 17.2], [-0.007, 4.639, 17.197], [-0.007, 7.033, 17.203], [-0.007, 9.425, 17.194], [1.686, 5.837, 18.503], [-1.699, 5.837, 18.503], [-1.699, 3.451, 18.517], [1.686, 3.452, 18.516]]}, "structure_relaxed_in_r2scan": {"lattice_angstrom": [[3.384, 4.786, 0.0], [-3.384, 4.786, 0.0], [-0.011, 0.076, 35.4]], "species": ["Ni", "Ni", "Ni", "Ni", "Ge", "Ge", "Ni", "Ni", "Ni", "Ni", "Ni", "Ni", "As", "As", "As", "As", "B", "B", "B", "B", "As", "As", "As", "As", "B", "B", "B", "As", "B", "As", "B", "As", "B", "As", "B", "As", "B", "As", "B", "As", "B", "As", "B", "As", "B", "As", "B", "As", "B", "As", "B", "As", "B", "As", "B", "B", "As", "As", "As", "As", "Ni", "Ni", "Ni", "Ni", "Ni", "Ge", "Ge", "Ni", "Ni", "Ni", "Ni", "Ge", "Ge", "Ni", "Ni", "Ni", "Ni", "Ni", "Ni", "Ge", "Ge", "Ni", "Ni", "Ni", "Ni", "Ni", "Ni", "Ge", "Ge", "Ni", "Ni"], "cartesian_positions_angstrom": [[0.004, 2.164, -15.583], [0.004, 6.949, -15.579], [0.004, 9.342, -15.556], [0.004, 4.554, -15.553], [-1.689, 3.424, -14.231], [1.697, 3.424, -14.231], [1.696, 5.706, -14.193], [-1.689, 5.706, -14.193], [0.004, 7.041, -13.082], [0.004, 2.256, -13.084], [0.004, 9.432, -12.358], [0.004, 4.646, -12.358], [-1.689, 6.094, -11.748], [1.697, 6.094, -11.748], [0.003, 8.393, -10.204], [0.004, 3.606, -10.204], [1.696, 2.43, -10.036], [-1.689, 2.43, -10.036], [0.002, 0.012, -8.468], [0.002, 4.798, -8.469], [-1.69, 5.982, -8.407], [1.694, 5.982, -8.407], [0.002, 8.376, -6.775], [0.001, 3.591, -6.774], [1.693, 2.396, -6.742], [-1.69, 2.395, -6.741], [-3.384, 4.786, -5.078], [-1.692, 5.987, -5.065], [0.0, 4.787, -5.078], [1.693, 5.986, -5.065], [-1.692, 7.18, -3.384], [0.0, 8.376, -3.384], [-1.692, 2.393, -3.384], [0.0, 3.59, -3.384], [-3.384, 4.786, -1.692], [-1.692, 5.983, -1.692], [0.0, 4.786, -1.692], [1.692, 5.983, -1.692], [1.692, 2.393, 0.0], [0.0, 8.376, 0.0], [-1.692, 2.393, 0.0], [0.0, 3.59, 0.0], [-3.384, 4.786, 1.692], [-1.692, 5.983, 1.692], [0.0, 4.786, 1.692], [1.692, 5.983, 1.692], [-1.692, 7.18, 3.384], [0.0, 8.376, 3.384], [-1.692, 2.393, 3.384], [0.0, 3.59, 3.384], [-3.386, 4.789, 5.095], [-1.688, 5.974, 5.038], [-0.002, 4.79, 5.075], [1.685, 5.974, 5.037], [-1.697, 2.427, 6.67], [1.692, 2.427, 6.671], [-0.003, 3.599, 6.792], [-0.003, 8.393, 6.842], [1.698, 6.024, 8.316], [-1.706, 6.024, 8.317], [-0.004, 4.674, 8.897], [-0.004, 9.439, 9.021], [-0.005, 2.298, 9.6], [-1.575, 5.827, 10.6], [1.563, 5.827, 10.6], [1.713, 3.456, 10.664], [-1.725, 3.456, 10.663], [-0.006, 9.416, 11.863], [-0.006, 4.621, 11.98], [-0.006, 7.035, 12.022], [-0.007, 2.221, 12.039], [-1.697, 5.833, 13.293], [1.684, 5.834, 13.293], [1.696, 3.451, 13.281], [-1.709, 3.451, 13.282], [-0.007, 4.638, 14.594], [-0.007, 7.036, 14.618], [-0.007, 9.435, 14.57], [-0.007, 2.251, 14.606], [-1.702, 3.438, 15.915], [1.688, 3.438, 15.915], [-1.7, 5.826, 15.904], [1.687, 5.826, 15.904], [-0.007, 2.237, 17.213], [-0.007, 4.635, 17.217], [-0.007, 7.022, 17.218], [-0.007, 9.422, 17.209], [1.686, 5.838, 18.536], [-1.7, 5.837, 18.536], [-1.7, 3.447, 18.529], [1.686, 3.447, 18.529]]}}, {"contact_face": "(110)", "contact_strains_percent": [-4.2, -4.2], "area_angstrom2": 48.6, "formula": "As36B34Ge15Ni53", "electron_barrier_eV": 1.44, "hole_barrier_eV": 0.32, "interface_energy_J_per_m2": 1.09, "rough_electron_barriers_at_the_semiconductors_upper_and_lower_faces_from_the_field_in_its_middle_eV": [1.67, 1.2], "k_mesh": [4, 4, 1], "largest_force_eV_per_angstrom": 0.062, "relaxation_settled": true, "thickest_mixed_layer_angstrom": 2.6, "contact_atoms": 68, "contact_atoms_over_3.6_angstrom_from_the_semiconductors": 39, "structure_from_the_learned_potential": {"lattice_angstrom": [[3.384, 4.786, 0.0], [-6.769, 4.786, 0.0], [-1.404, 1.137, 35.105]], "species": ["Ni", "Ni", "Ni", "Ni", "Ni", "Ni", "Ge", "Ge", "Ni", "Ge", "Ni", "Ni", "B", "Ni", "Ni", "Ni", "Ni", "Ni", "Ni", "B", "Ni", "B", "As", "As", "Ni", "As", "As", "As", "B", "B", "B", "As", "B", "As", "B", "As", "As", "B", "B", "As", "B", "As", "B", "As", "B", "As", "B", "As", "B", "As", "B", "As", "B", "As", "B", "As", "B", "As", "B", "As", "B", "As", "B", "As", "B", "As", "B", "As", "B", "As", "B", "As", "B", "As", "B", "As", "B", "As", "B", "As", "B", "B", "B", "As", "As", "As", "As", "As", "As", "Ni", "Ni", "Ni", "B", "Ni", "Ni", "Ni", "Ni", "Ge", "Ni", "Ni", "Ge", "Ge", "Ni", "Ni", "Ni", "Ni", "Ni", "Ni", "Ge", "Ge", "Ge", "Ni", "Ni", "Ni", "Ni", "Ni", "Ni", "Ni", "Ni", "Ni", "Ge", "Ge", "Ge", "Ni", "Ni", "Ni", "Ni", "Ni", "Ni", "Ni", "Ni", "Ni", "Ge", "Ge", "Ge", "Ni", "Ni", "Ni"], "cartesian_positions_angstrom": [[1.673, 3.342, -14.851], [-0.57, 2.409, -14.813], [-3.952, 4.883, -14.776], [-2.842, 8.954, -14.768], [-1.695, 5.643, -14.708], [0.544, 6.373, -14.693], [-2.265, 3.566, -13.572], [-3.377, 6.982, -13.524], [-5.568, 6.213, -13.478], [2.22, 5.27, -13.425], [0.006, 4.248, -13.368], [-1.155, 7.669, -13.344], [-1.05, 5.859, -12.754], [-3.822, 4.899, -12.228], [-2.801, 9.115, -12.162], [1.806, 3.17, -11.745], [-0.422, 2.1, -11.711], [0.636, 5.877, -11.672], [-1.564, 4.457, -11.481], [-5.341, 6.005, -11.503], [-1.568, 6.928, -10.799], [-1.826, 2.271, -10.31], [0.246, 3.949, -10.303], [-3.365, 3.684, -10.202], [-3.853, 6.173, -10.19], [-3.323, 8.38, -10.133], [-1.672, 5.983, -8.541], [-1.661, 1.274, -8.481], [3.362, 4.784, -8.437], [-3.389, 4.789, -8.413], [0.064, 4.814, -8.416], [-5.11, 5.931, -8.339], [-1.691, 7.185, -6.815], [-3.372, 3.572, -6.764], [-1.671, 2.413, -6.76], [-3.395, 8.363, -6.769], [0.013, 3.604, -6.758], [1.686, 2.399, -6.733], [-3.384, 4.783, -5.08], [-1.693, 5.989, -5.098], [0.002, -0.008, -5.075], [-5.077, 5.978, -5.06], [0.002, 4.797, -5.074], [-1.685, 1.2, -5.077], [-1.692, 7.18, -3.384], [-3.384, 3.59, -3.384], [-5.077, 7.18, -3.384], [-3.384, 8.376, -3.384], [-1.692, 2.393, -3.384], [0.0, 3.59, -3.384], [-3.384, 4.786, -1.692], [-1.692, 5.983, -1.692], [-6.769, 4.786, -1.692], [-5.077, 5.983, -1.692], [0.0, 4.786, -1.692], [-1.692, 1.197, -1.692], [-1.692, 7.18, 0.0], [-3.384, 3.59, 0.0], [1.692, 2.393, 0.0], [-3.384, 8.376, 0.0], [-1.692, 2.393, 0.0], [0.0, 3.59, 0.0], [-3.384, 4.786, 1.692], [-1.692, 5.983, 1.692], [0.0, 0.0, 1.692], [-5.077, 5.983, 1.692], [0.0, 4.786, 1.692], [1.692, 5.983, 1.692], [-1.692, 7.18, 3.384], [-3.384, 3.59, 3.384], [-5.077, 7.18, 3.384], [-3.384, 8.376, 3.384], [-1.692, 2.393, 3.384], [0.0, 3.59, 3.384], [-3.399, 4.798, 5.057], [-1.695, 5.96, 5.022], [-0.006, -0.011, 5.094], [-5.095, 5.976, 5.08], [0.014, 4.801, 5.091], [-1.678, 1.205, 5.094], [-1.684, 7.152, 6.644], [1.656, 2.402, 6.735], [-1.672, 2.473, 6.725], [-3.405, 3.606, 6.739], [-3.4, 8.352, 6.81], [0.022, 3.666, 6.844], [-1.627, 5.928, 8.329], [-5.145, 6.192, 8.584], [-1.675, 1.617, 8.606], [-3.46, 4.664, 8.793], [3.132, 4.553, 8.926], [0.17, 4.711, 9.083], [-5.27, 3.868, 9.249], [-0.604, 7.339, 9.839], [-3.103, 6.932, 9.844], [-1.712, 3.42, 10.112], [0.121, 1.848, 10.329], [1.95, 3.354, 10.856], [-2.48, 8.904, 11.123], [-1.366, 5.551, 11.175], [-3.604, 4.828, 11.221], [0.897, 6.343, 11.379], [0.329, 4.155, 12.221], [-5.372, 6.154, 12.388], [-3.116, 6.877, 12.433], [2.572, 5.206, 12.413], [-0.849, 7.629, 12.481], [-1.954, 3.608, 12.565], [-0.271, 2.398, 13.81], [-1.41, 5.611, 13.756], [-2.54, 8.842, 13.777], [1.982, 3.249, 13.785], [0.839, 6.341, 13.765], [-3.692, 4.86, 13.757], [2.533, 5.216, 15.106], [-5.354, 6.024, 15.098], [-1.988, 3.615, 15.084], [0.267, 4.407, 15.079], [-3.097, 6.821, 15.068], [-0.844, 7.611, 15.064], [0.84, 6.409, 16.396], [-3.671, 4.824, 16.384], [1.98, 3.218, 16.392], [-0.283, 2.418, 16.396], [-1.412, 5.624, 16.382], [-2.536, 8.808, 16.391], [0.292, 4.406, 17.679], [2.547, 5.209, 17.713], [-0.865, 7.623, 17.699], [-1.988, 3.631, 17.673], [-5.353, 6.013, 17.727], [-3.108, 6.807, 17.708], [-1.428, 5.602, 18.974], [-2.536, 8.799, 19.034], [-0.274, 2.44, 18.972], [0.825, 6.42, 18.959], [-3.67, 4.792, 19.048], [2.0, 3.236, 19.047]]}, "structure_relaxed_in_r2scan": {"lattice_angstrom": [[3.384, 4.786, 0.0], [-6.769, 4.786, 0.0], [-1.389, 1.148, 35.121]], "species": ["Ni", "Ni", "Ni", "Ni", "Ni", "Ni", "Ge", "Ge", "Ni", "Ge", "Ni", "Ni", "B", "Ni", "Ni", "Ni", "Ni", "Ni", "Ni", "B", "Ni", "B", "As", "As", "Ni", "As", "As", "As", "B", "B", "B", "As", "B", "As", "B", "As", "As", "B", "B", "As", "B", "As", "B", "As", "B", "As", "B", "As", "B", "As", "B", "As", "B", "As", "B", "As", "B", "As", "B", "As", "B", "As", "B", "As", "B", "As", "B", "As", "B", "As", "B", "As", "B", "As", "B", "As", "B", "As", "B", "As", "B", "B", "B", "As", "As", "As", "As", "As", "As", "Ni", "Ni", "Ni", "B", "Ni", "Ni", "Ni", "Ni", "Ge", "Ni", "Ni", "Ge", "Ge", "Ni", "Ni", "Ni", "Ni", "Ni", "Ni", "Ge", "Ge", "Ge", "Ni", "Ni", "Ni", "Ni", "Ni", "Ni", "Ni", "Ni", "Ni", "Ge", "Ge", "Ge", "Ni", "Ni", "Ni", "Ni", "Ni", "Ni", "Ni", "Ni", "Ni", "Ge", "Ge", "Ge", "Ni", "Ni", "Ni"], "cartesian_positions_angstrom": [[1.67, 3.33, -14.846], [-0.584, 2.4, -14.813], [-3.963, 4.886, -14.765], [-2.851, 8.942, -14.77], [-1.702, 5.636, -14.737], [0.535, 6.368, -14.653], [-2.278, 3.569, -13.557], [-3.398, 6.961, -13.525], [-5.596, 6.204, -13.472], [2.23, 5.269, -13.412], [0.008, 4.222, -13.375], [-1.179, 7.667, -13.396], [-0.955, 5.881, -12.831], [-3.881, 4.868, -12.226], [-2.8, 9.078, -12.178], [1.793, 3.172, -11.785], [-0.433, 2.159, -11.709], [0.657, 5.89, -11.684], [-1.585, 4.562, -11.519], [-5.374, 6.008, -11.491], [-1.571, 6.959, -10.742], [-1.852, 2.282, -10.307], [0.228, 3.993, -10.339], [-3.362, 3.706, -10.172], [-3.85, 6.195, -10.238], [-3.34, 8.395, -10.134], [-1.679, 5.972, -8.525], [-1.67, 1.268, -8.47], [3.372, 4.789, -8.45], [-3.389, 4.775, -8.379], [0.051, 4.814, -8.424], [-5.086, 5.947, -8.368], [-1.693, 7.178, -6.802], [-3.372, 3.562, -6.737], [-1.668, 2.403, -6.748], [-3.388, 8.369, -6.758], [0.019, 3.599, -6.757], [1.694, 2.399, -6.732], [-3.384, 4.78, -5.07], [-1.694, 5.98, -5.092], [0.003, -0.006, -5.07], [-5.074, 5.976, -5.062], [0.005, 4.795, -5.075], [-1.68, 1.197, -5.07], [-1.692, 7.18, -3.384], [-3.384, 3.59, -3.384], [-5.077, 7.18, -3.384], [-3.384, 8.376, -3.384], [-1.692, 2.393, -3.384], [0.0, 3.59, -3.384], [-3.384, 4.786, -1.692], [-1.692, 5.983, -1.692], [-6.769, 4.786, -1.692], [-5.077, 5.983, -1.692], [0.0, 4.786, -1.692], [-1.692, 1.197, -1.692], [-1.692, 7.18, 0.0], [-3.384, 3.59, 0.0], [1.692, 2.393, 0.0], [-3.384, 8.376, 0.0], [-1.692, 2.393, 0.0], [0.0, 3.59, 0.0], [-3.384, 4.786, 1.692], [-1.692, 5.983, 1.692], [0.0, 0.0, 1.692], [-5.077, 5.983, 1.692], [0.0, 4.786, 1.692], [1.692, 5.983, 1.692], [-1.692, 7.18, 3.384], [-3.384, 3.59, 3.384], [-5.077, 7.18, 3.384], [-3.384, 8.376, 3.384], [-1.692, 2.393, 3.384], [0.0, 3.59, 3.384], [-3.389, 4.803, 5.048], [-1.693, 5.971, 5.016], [-0.004, -0.011, 5.089], [-5.092, 5.977, 5.077], [0.012, 4.806, 5.082], [-1.676, 1.204, 5.084], [-1.673, 7.173, 6.65], [1.66, 2.418, 6.752], [-1.668, 2.467, 6.723], [-3.381, 3.598, 6.711], [-3.39, 8.358, 6.811], [0.017, 3.668, 6.827], [-1.626, 5.952, 8.3], [-5.121, 6.188, 8.579], [-1.693, 1.619, 8.602], [-3.438, 4.662, 8.768], [3.169, 4.595, 8.928], [0.145, 4.705, 9.053], [-5.243, 3.908, 9.291], [-0.627, 7.338, 9.88], [-3.104, 6.919, 9.845], [-1.705, 3.393, 10.141], [0.145, 1.85, 10.336], [1.962, 3.373, 10.837], [-2.483, 8.874, 11.146], [-1.368, 5.539, 11.208], [-3.608, 4.818, 11.208], [0.883, 6.34, 11.406], [0.337, 4.13, 12.217], [-5.373, 6.116, 12.414], [-3.132, 6.86, 12.415], [2.557, 5.183, 12.42], [-0.86, 7.631, 12.503], [-1.962, 3.604, 12.582], [-0.278, 2.386, 13.809], [-1.415, 5.608, 13.752], [-2.544, 8.834, 13.797], [1.981, 3.225, 13.792], [0.838, 6.338, 13.786], [-3.694, 4.859, 13.783], [2.529, 5.208, 15.123], [-5.365, 6.017, 15.112], [-1.987, 3.614, 15.097], [0.262, 4.396, 15.071], [-3.096, 6.818, 15.08], [-0.845, 7.598, 15.073], [0.841, 6.406, 16.407], [-3.671, 4.82, 16.387], [1.98, 3.211, 16.401], [-0.284, 2.416, 16.409], [-1.407, 5.619, 16.392], [-2.538, 8.798, 16.412], [0.293, 4.407, 17.686], [2.545, 5.212, 17.734], [-0.863, 7.618, 17.716], [-1.986, 3.628, 17.688], [-5.352, 6.003, 17.745], [-3.1, 6.793, 17.723], [-1.426, 5.593, 18.992], [-2.536, 8.802, 19.051], [-0.275, 2.443, 18.989], [0.813, 6.42, 18.987], [-3.674, 4.78, 19.073], [2.002, 3.23, 19.041]]}}], "notes_on_the_results": {"notes": ["in cells 1 and 2 the two interfaces together are rich in the semiconductor's anions, as the search could choose among a face's endings and add atoms; a real contact with fewer to draw on could have another barrier", "the chemical potentials given are in the middle of the range that the two crystals allow; the search could add or remove atoms at those, as if from a reservoir, and the interface energy includes what that gained; had the two crystals been their only source, with pure elements left over, the same cells would give about 1.2 J/m², or less if those elements reacted in turn", "at hole barriers under 0.23 eV the Fermi level is inside r²SCAN's own valence band, whose holes may hold the barrier up", "in 1 of its 2 cells the two crystals have mixed, so the interface isn't abrupt: the barrier there is that of the mixed layer found, and not of the contact's own crystal and face, and the interface energy includes the heat of that reaction, as far as this thin cell and short search let it go"]}, "run_times": ["structure search with the learned potential PET-MAD, 2 runs (91 to 138 atoms): 603 to 894 s each on 16 vCPUs (AMD EPYC).", "r²SCAN relaxation in our DFT code, 2 runs (91 to 138 atoms): 48 to 156 s each on 16 vCPUs (AMD EPYC, Intel Xeon).", "r²SCAN single point in our DFT code (91 atoms): 656 s on 16 vCPUs (Intel Xeon).", "r²SCAN single point in our DFT code (138 atoms): 153 s on 16 vCPUs (AMD EPYC)."]}